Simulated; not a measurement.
{"formula": "Ba4Ti11O26", "space_group": "P1", "property": "vacancy", "of": {"defect": "Ti vacancy", "site": ["Ti", "1a", 0.1154, 0.8699, 0.3196], "charge": 0}, "method": {"name": "r²SCAN supercell, relaxed in a fixed cell", "program": "dft", "known_error": "In 25 pure metals the vacancy's energy was 0.3 eV from the measured one on average and up to 1.1 eV off, and five vacancies other than O's in compounds with a gap were 0.2 to 1.1 eV too low; no alloy or metallic compound was checked, and of magnetic compounds only two oxides, whose O vacancies were 0.3 and 0.9 eV too high."}, "notes": ["Those differ slightly, which adds to the error of any difference between the runs, and can by itself fail a check.", "It is in a supercell of 123 atoms that repeats every 11.1 Å.", "In the compound the chemical potential of Ti is at most its element's, and wherever it is lower, the vacancy costs less by as much.", "Only the neutral defect was calculated, though in a crystal with a gap a charged one may cost less.", "An element's sites are numbered in the order in which the structure lists them.", "The remaining notes are on the crystal's structure and ground state.", "In a wide-gap oxide of Ti, V, Nb, Ta, Mo or W, the gap in r²SCAN is typically 0 to 15% below the measured edge of absorption, by our tests."], "caution": "Some of these results are doubtful; see the notes after them.", "values": {"formation_energy_with_its_atom_put_in_its_element_eV": 11.27, "the_same_with_no_atom_moved_eV": 16.2, "element_as": "ω-Ti (space group P6/mmm, lower in r²SCAN than its usual form)", "change_of_net_moment_muB": 2.0}, "structure": {"cell": {"a": 7.789, "b": 7.837, "c": 9.935, "alpha": 76.2, "beta": 66.98, "gamma": 75.75}, "sites": [["Ba", "1a", 0, 0, 0], ["Ba", "1a", 0.209, 0.2, 0.4702], ["Ba", "1a", 0.4931, 0.9852, 0.9962], ["Ba", "1a", 0.7141, 0.2058, 0.4574], ["Ti", "1a", 0.1048, 0.3516, 0.1377], ["Ti", "1a", 0.1154, 0.8699, 0.3196], ["Ti", "1a", 0.236, 0.4556, 0.8053], ["Ti", "1a", 0.3656, 0.5852, 0.4659], ["Ti", "1a", 0.4566, 0.7777, 0.6848], ["Ti", "1a", 0.5772, 0.3563, 0.1315], ["Ti", "1a", 0.6135, 0.8746, 0.3278], ["Ti", "1a", 0.7197, 0.4558, 0.8031], ["Ti", "1a", 0.8381, 0.6148, 0.0128], ["Ti", "1a", 0.8631, 0.5858, 0.4669], ["Ti", "1a", 0.9629, 0.7726, 0.6771], ["O", "1a", 0.0705, 0.118, 0.2489], ["O", "1a", 0.0956, 0.5737, 0.9952], ["O", "1a", 0.0962, 0.6366, 0.4788], ["O", "1a", 0.2167, 0.2549, 0.9437], ["O", "1a", 0.2154, 0.8061, 0.1505], ["O", "1a", 0.2335, 0.7109, 0.6659], ["O", "1a", 0.3345, 0.379, 0.6189], ["O", "1a", 0.3398, 0.3243, 0.1497], ["O", "1a", 0.3536, 0.9089, 0.8194], ["O", "1a", 0.3615, 0.8374, 0.3512], ["O", "1a", 0.4626, 0.4457, 0.3235], ["O", "1a", 0.4698, 0.5142, 0.791], ["O", "1a", 0.4959, 0.9585, 0.5196], ["O", "1a", 0.6033, 0.6197, 0.4702], ["O", "1a", 0.6213, 0.1037, 0.2331], ["O", "1a", 0.6118, 0.5734, 0.9952], ["O", "1a", 0.7019, 0.2539, 0.9406], ["O", "1a", 0.7284, 0.7682, 0.1495], ["O", "1a", 0.7326, 0.7105, 0.6682], ["O", "1a", 0.8315, 0.3802, 0.1324], ["O", "1a", 0.8446, 0.3773, 0.6195], ["O", "1a", 0.8567, 0.8306, 0.3556], ["O", "1a", 0.8571, 0.8419, 0.8579], ["O", "1a", 0.9627, 0.5092, 0.8092], ["O", "1a", 0.9794, 0.4521, 0.3226], ["O", "1a", 0.9763, 0.9721, 0.5468]], "relaxed_in": "r²SCAN", "starting_structure": "a calculated one from the Materials Project"}, "ground_state": {"method": "r²SCAN", "program": "dft", "energy_above_hull_meV_per_atom": 23, "magnetic_order": "none"}, "notes_on_the_results": {"notes": ["Of the sites that DFT relaxed, the cheapest is Ti2.", "Relaxing moves the nearest atoms: 4 O by between 0.71 Å inwards and 0.13 Å outwards. That counts only the distance from the site, and the whole move is up to 1.16 Å. The distances that shorten by 0.4 Å or more, to under 3.6 Å, are 1 O–O from 2.67 to 1.22 Å, 1 O–Ti from 4.13 to 3.53 Å, 1 O–O from 4.02 to 3.32 Å and 1 O–O from 4.40 to 3.49 Å.", "The crystal's gap in r²SCAN is 3.03 eV, and the vacancy leaves 2.0 empty states in it, about 1.0 eV above the valence band.", "Many real oxides, nitrides and halides trap a hole on one or two anions beside a cation's vacancy, and a functional without exact exchange tends to spread it. So such a vacancy's empty levels may lie much deeper in the gap, and nothing here shows that it is a shallow acceptor.", "A learned potential (PET-OMat) gave DFT its first guesses. It also pushed the atoms around this vacancy to look for other minima, and the lowest that it reached in that way led DFT to a higher form. 30 further starting structures for DFT, on three of the sites, had a new bond or two between the vacancy's anions, or one anion moved into the empty site. Those gave no clearly lower form. Each guess in which two O had paired was also relaxed with spin on them from its first step. That gave the lowest form. Such a search can miss a still lower form. Also relaxed: Ti2 from the undistorted crystal, 0.38 eV higher (its largest move is O's 1.45 Å, its shortest new contact is O–O at 1.43 Å and its highest filled level lies about 0.8 eV above the valence band); Ti2 from a starting structure with an anion in the empty site, 0.58 eV higher (its largest move is O's 2.36 Å, its shortest new contact is O–O at 1.42 Å and its highest filled level lies about 0.9 eV above the valence band); Ti2 from a pushed guess, 0.67 eV higher (its largest move is O's 1.48 Å, its shortest new contact is O–O at 1.43 Å and its highest filled level lies about 0.8 eV above the valence band); Ti2 from a starting structure with an anion in the empty site, 0.78 eV higher; Ti2 from a starting structure with an anion in the empty site, 1.23 eV higher; Ti10 from a starting structure with an anion in the empty site, 1.29 eV higher; Ti4 from a pushed guess, 1.49 eV higher; Ti10 from a pushed guess, 1.57 eV higher; Ti4 from a starting structure with an anion in the empty site, 1.61 eV higher; Ti4 from a starting structure with bonded anions, 1.95 eV higher; Ti10 from the undistorted crystal, 2.23 eV higher; Ti2 from a starting structure with bonded anions, 2.30 eV higher; and 18 more. Part of that comparison is only on the relaxation's coarser k-points. Further sites were relaxed only with that potential, which can't rule out Ti9, Ti7, Ti5 and 5 more.", "The remaining notes are on the crystal's structure and ground state.", "Learned potentials relaxed some other structures of this formula and put them higher, and DFT didn't calculate them, so one may still be lower."]}, "run_times": {"this_property": ["The learned potential PET-OMat, relaxations of a supercell with a vacancy (122 atoms, 11 defect positions): 5.0 min on 16 vCPUs (AMD EPYC).", "r²SCAN relaxation in a fixed cell, 42 runs (122 atoms, 8 k-points): from 2.5 min (16 steps) to 31 min (spin-polarised, 15 steps) on 16 vCPUs, summing to 4.3 h.", "r²SCAN single point, 81 runs: from 26 s (41 atoms, 24 k-points) to 6.8 min (122 atoms, 8 k-points, spin-polarised) on 16 vCPUs, summing to 3.4 h.", "r²SCAN single point, 2 runs (122 atoms, 8 k-points, spin-polarised): 7.3 to 11 min each on 16 vCPUs (Intel Xeon).", "r²SCAN relaxation in a fixed cell, 3 runs (8 k-points): from 1.8 min (123 atoms, 7 steps) to 11 min (122 atoms, spin-polarised, 9 steps) on 16 vCPUs (Intel Xeon), summing to 19 min.", "r²SCAN single point, 4 runs (122 atoms, spin-polarised): from 2.2 min to 17 min (both of those: 8 k-points) on 16 vCPUs (Intel Xeon), summing to 34 min.", "Together these used 144 vCPU-hours.", "Its runs, timed or not, include those on the perfect crystal, but not any shared ones behind its element's energy."]}}